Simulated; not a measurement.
{"material": "amorphous SiO₂/largely crystalline HfO₂ with an oxide layer of 75% Rb and 25% Mg", "family": "dipole layers between amorphous silica and largely crystalline hafnia", "design": {"dopant": "Rb", "codopant": "Mg", "share": 25}, "added_cations_1e14_per_cm2": {"Mg": 1.81, "Rb": 5.44}, "method": "Learned potentials made this structure. NEP89 quenched the two films, and PET-MAD relaxed them, and then, with every mass set to 25 u, melted the middle of the stack at 5000 K, held it at 3200 K for 4.5 ps, cooled it to 1400 K in 9 ps and then to 100 K, and relaxed it. r²SCAN at 500 eV (PAW, Γ point, dipole correction) then relaxed it for up to 12 steps, towards 0.12 eV/Å. Atoms tagged 0 stayed where the potentials put them, and those tagged 2 moved as one body. The undoped stacks' and crystalline oxides' values were calculated beforehand in the DFT code, with the same PAW files. A threshold shift is the vacuum step of a blank, which is the same stack with a layer of HfO₂, less this stack's.", "check_against_measurements": "This method missed its check: for six elements, differences between mean shifts were 0.32 V off, where 0.25 was allowed and predicting no change gives 0.44. That supports a large change's direction, and not its size. The other quantities are unchecked. No measured shift was compared for Rb.", "limits": "There is no silicon channel, gate metal or fixed charge, and the layer was put at the interface by hand. The potentials have no explicit long-range electrostatics. PET-MAD's energies favour large dipoles more than r²SCAN's do, so it probably exaggerates differences between layers. The slab's free faces can set its gap. The melt's height is fixed by an assumed volume for each oxide, which the added thickness mostly repeats.", "note": "This is one small glass. Its step scatters from glass to glass by 0.6 to 1.2 V, depending on the layer, so only the mean of many is a prediction. A state's shares are as the DFT code divides it among the atoms, and another division would give other shares.", "zero_of_the_shifts": "The blank only adds HfO₂ to HfO₂, which should shift nothing, yet its vacuum step lies 0.26 ± 0.05 V from that of the stack with no layer, for an unknown cause. So the zero of these shifts is unsure by about that much, and those from the blank were mostly more negative than the measured ones.", "threshold_shift_of_all_cells_V": {"mean": -1.719, "standard_error": 0.12, "cells": 122, "mean_from_the_stack_with_no_layer": -1.463}, "r2SCAN": {"vacuum_step_hafnia_less_silica_eV": 0.968, "slab_gap_eV": 3.016, "highest_filled_state_shares": {"Si": 0.0, "O": 0.95, "Hf": 0.05, "Rb": 0.0, "Mg": 0.0}, "lowest_empty_state_shares": {"Si": 0.18, "O": 0.62, "Hf": 0.01, "Rb": 0.18, "Mg": 0.0}, "threshold_shift_V": -2.494, "largest_force_left_eV_per_angstrom": 0.08, "dopants": {"Mg": {"effective_coordination_number": 4.2, "oxygen_bond_angstrom": 2.006, "share_of_its_oxygens_on_Si": 0.22, "share_of_its_oxygens_on_Hf": 0.78}, "Rb": {"effective_coordination_number": 4.57, "oxygen_bond_angstrom": 2.876, "share_of_its_oxygens_on_Si": 0.52, "share_of_its_oxygens_on_Hf": 0.52}}, "Si_O_Si_bridges": 46, "oxygens_on_one_Si": 4, "O_O_bonds": 0}, "structure_from_the_learned_potentials": {"cell_angstrom": [10.5, 10.5, 29.0], "elements": "Si Si O O Si O Si O Si Si O O O O O O Si O O Si O O Si O O O O O Si O O O O Si O O Si Si O O Si O Si Si O O Si Si O O O O O O Si O O O O O O O Si O O Si O Si Si O O Si O O O Hf Hf O Hf Hf O Hf Hf O O O O O O Hf O O O O O O O O O Hf Hf O O O Hf Hf O O O Hf O O O O Hf O Hf O O Hf Hf O Hf Hf Hf Hf O O O O O Hf O Hf O O O O O Hf O O O Hf O Rb Rb O Rb Mg Mg Rb O O O Rb Rb", "tags": "1010111100011110001000011011000000011001111000111010100111000110000100011122122211121221221112212221211211121222212111221211212111222211212111221111111111111", "positions_angstrom": [[0.766, 4.045, 11.761], [3.743, 7.962, 6.1], [8.587, 1.253, 10.995], [6.683, 7.696, 7.995], [9.214, 6.502, 12.049], [1.194, 7.761, 9.477], [6.133, 9.608, 12.049], [2.727, 5.639, 9.173], [7.82, 4.75, 7.153], [2.595, 2.684, 7.429], [5.491, 1.182, 6.266], [2.559, 0.858, 12.386], [4.92, 5.486, 12.494], [7.566, 9.65, 12.642], [5.96, 9.822, 10.414], [7.615, 5.301, 8.671], [2.109, 6.927, 8.409], [10.08, 1.79, 8.266], [6.071, 6.653, 10.394], [6.416, 6.373, 8.879], [4.412, 10.348, 8.228], [3.906, 3.559, 7.748], [4.159, 0.345, 6.692], [5.071, 0.214, 12.729], [5.512, 8.074, 12.449], [9.396, 4.462, 6.989], [4.269, 2.88, 12.573], [4.338, 1.312, 10.474], [6.806, 7.455, 6.383], [1.114, 6.364, 7.277], [6.284, 1.548, 8.763], [2.072, 2.208, 8.866], [2.573, 7.153, 5.248], [4.028, 4.717, 8.869], [5.128, 5.672, 8.216], [0.373, 3.554, 10.26], [10.051, 8.059, 9.553], [6.64, 1.864, 7.197], [7.368, 5.939, 6.127], [2.331, 4.648, 11.912], [1.133, 1.254, 13.106], [10.132, 5.119, 12.221], [9.782, 0.298, 11.176], [9.496, 8.738, 6.455], [3.752, 9.564, 5.8], [1.523, 3.654, 6.756], [4.063, 1.313, 12.064], [0.597, 2.125, 9.471], [4.457, 4.146, 10.318], [0.493, 5.216, 5.06], [7.587, 6.155, 12.383], [6.892, 3.44, 6.92], [0.707, 2.79, 12.767], [9.544, 8.254, 8.016], [1.056, 6.641, 5.685], [9.36, 6.852, 10.433], [9.781, 9.316, 10.488], [0.666, 0.901, 10.479], [3.296, 7.754, 7.664], [2.926, 1.389, 6.539], [8.011, 1.134, 6.8], [10.48, 0.15, 12.704], [3.938, 4.31, 11.846], [10.473, 7.84, 5.503], [5.292, 7.533, 5.767], [9.605, 1.288, 6.772], [10.063, 10.273, 6.39], [5.282, 0.457, 9.466], [0.107, 3.94, 6.052], [7.954, 8.522, 5.913], [10.096, 2.412, 5.663], [6.056, 6.611, 11.998], [5.956, 5.665, 20.328], [3.149, 7.217, 18.052], [1.975, 3.916, 22.123], [8.695, 0.415, 23.505], [1.804, 2.518, 18.57], [4.694, 7.42, 21.93], [3.448, 0.417, 23.515], [6.109, 2.166, 22.404], [8.672, 1.614, 19.444], [8.261, 9.049, 17.096], [7.051, 0.328, 19.729], [9.946, 3.919, 21.919], [0.564, 2.331, 20.224], [9.945, 0.418, 21.923], [4.744, 2.17, 23.881], [8.609, 5.791, 20.194], [4.694, 0.421, 21.927], [0.862, 5.667, 22.405], [5.976, 9.171, 20.325], [10.2, 9.729, 17.899], [0.628, 4.21, 18.343], [9.943, 7.418, 21.92], [1.974, 7.419, 22.125], [0.487, 1.887, 17.17], [9.992, 2.17, 23.879], [7.552, 9.168, 23.929], [7.552, 5.663, 23.934], [9.692, 7.522, 19.801], [6.109, 9.167, 22.407], [8.652, 9.442, 19.913], [8.533, 4.345, 18.119], [2.302, 2.167, 23.94], [2.006, 5.692, 18.82], [10.217, 0.351, 19.698], [9.305, 10.072, 15.518], [2.303, 9.168, 23.939], [8.505, 7.311, 18.106], [3.447, 7.417, 23.516], [7.224, 0.417, 22.113], [4.694, 3.924, 21.929], [1.974, 0.417, 22.126], [3.458, 9.119, 19.656], [0.862, 2.167, 22.408], [5.855, 4.231, 18.14], [7.157, 5.737, 18.703], [1.767, 0.44, 18.958], [9.994, 9.163, 23.879], [8.698, 7.413, 23.506], [9.671, 4.057, 19.727], [7.551, 2.164, 23.928], [0.561, 0.215, 16.202], [4.645, 7.476, 19.703], [0.861, 9.166, 22.408], [1.875, 8.867, 18.405], [7.224, 3.917, 22.114], [5.831, 7.198, 18.14], [7.558, 8.15, 15.539], [0.692, 9.015, 20.302], [7.221, 7.415, 22.121], [3.447, 3.917, 23.516], [9.993, 5.664, 23.876], [8.697, 3.914, 23.504], [3.502, 5.66, 20.11], [3.421, 2.268, 19.814], [4.744, 5.668, 23.891], [1.413, 1.129, 14.647], [2.301, 5.668, 23.936], [4.663, 3.874, 19.694], [6.909, 10.371, 17.765], [0.632, 7.214, 18.327], [4.746, 9.17, 23.885], [6.107, 5.665, 22.412], [3.113, 4.074, 18.067], [9.808, 5.777, 15.979], [7.396, 3.415, 10.892], [9.736, 7.542, 13.118], [1.883, 8.448, 12.276], [3.373, 0.416, 20.364], [8.617, 8.922, 14.042], [4.866, 9.22, 16.037], [0.611, 5.679, 20.342], [6.038, 2.067, 20.261], [2.087, 9.467, 16.506], [7.688, 2.323, 16.755], [4.582, 5.542, 16.131]]}, "structure_after_r2SCAN": {"cell_angstrom": [10.5, 10.5, 29.0], "elements": "Si Si O O Si O Si O Si Si O O O O O O Si O O Si O O Si O O O O O Si O O O O Si O O Si Si O O Si O Si Si O O Si Si O O O O O O Si O O O O O O O Si O O Si O Si Si O O Si O O O Hf Hf O Hf Hf O Hf Hf O O O O O O Hf O O O O O O O O O Hf Hf O O O Hf Hf O O O Hf O O O O Hf O Hf O O Hf Hf O Hf Hf Hf Hf O O O O O Hf O Hf O O O O O Hf O O O Hf O Rb Rb O Rb Mg Mg Rb O O O Rb Rb", "tags": "1010111100011110001000011011000000011001111000111010100111000110000100011122122211121221221112212221211211121222212111221211212111222211212111221111111111111", "positions_angstrom": [[0.776, 3.948, 11.85], [3.743, 7.962, 6.1], [8.638, 1.227, 10.928], [6.683, 7.696, 7.995], [9.24, 6.444, 12.051], [1.197, 7.77, 9.465], [6.158, 9.593, 12.094], [2.722, 5.633, 9.161], [7.82, 4.75, 7.153], [2.595, 2.684, 7.429], [5.491, 1.182, 6.266], [2.546, 0.879, 12.287], [4.929, 5.464, 12.472], [7.566, 9.641, 12.759], [5.998, 9.825, 10.438], [7.615, 5.301, 8.671], [2.109, 6.927, 8.409], [10.08, 1.79, 8.266], [6.074, 6.658, 10.388], [6.416, 6.373, 8.879], [4.412, 10.348, 8.228], [3.906, 3.559, 7.748], [4.159, 0.345, 6.692], [5.068, 0.196, 12.719], [5.535, 8.052, 12.442], [9.396, 4.462, 6.989], [4.32, 2.847, 12.561], [4.353, 1.302, 10.458], [6.806, 7.455, 6.383], [1.114, 6.364, 7.277], [6.284, 1.548, 8.763], [2.072, 2.208, 8.866], [2.573, 7.153, 5.248], [4.028, 4.717, 8.869], [5.128, 5.672, 8.216], [0.382, 3.419, 10.36], [10.048, 8.012, 9.562], [6.64, 1.864, 7.197], [7.368, 5.939, 6.127], [2.339, 4.568, 11.946], [1.163, 1.146, 13.142], [10.143, 5.047, 12.243], [9.796, 0.229, 11.144], [9.496, 8.738, 6.455], [3.752, 9.564, 5.8], [1.523, 3.654, 6.756], [4.07, 1.29, 12.048], [0.606, 2.046, 9.49], [4.452, 4.134, 10.31], [0.493, 5.216, 5.06], [7.602, 6.101, 12.345], [6.892, 3.44, 6.92], [0.729, 2.716, 12.899], [9.544, 8.254, 8.016], [1.056, 6.641, 5.685], [9.406, 6.764, 10.419], [9.685, 9.237, 10.5], [0.68, 0.735, 10.371], [3.296, 7.754, 7.664], [2.926, 1.389, 6.539], [8.011, 1.134, 6.8], [10.482, 0.117, 12.656], [3.953, 4.273, 11.852], [10.473, 7.84, 5.503], [5.292, 7.533, 5.767], [9.605, 1.288, 6.772], [10.063, 10.273, 6.39], [5.302, 0.44, 9.477], [0.107, 3.94, 6.052], [7.954, 8.522, 5.913], [10.096, 2.412, 5.663], [6.072, 6.589, 11.994], [6.249, 5.438, 20.569], [3.414, 7.006, 18.283], [2.258, 3.692, 22.374], [8.977, 0.191, 23.756], [2.113, 2.31, 18.78], [4.976, 7.197, 22.181], [3.73, 0.193, 23.766], [6.391, 1.942, 22.655], [8.96, 1.369, 19.638], [8.544, 8.854, 17.268], [7.339, 0.1, 19.984], [10.228, 3.695, 22.17], [0.84, 2.115, 20.448], [10.227, 0.194, 22.174], [5.026, 1.946, 24.132], [8.89, 5.595, 20.435], [4.976, 0.197, 22.178], [1.144, 5.443, 22.656], [6.255, 8.94, 20.561], [10.457, 9.616, 18.077], [0.928, 3.99, 18.598], [10.225, 7.194, 22.171], [2.257, 7.195, 22.376], [1.086, 1.757, 17.151], [10.275, 1.946, 24.13], [7.835, 8.944, 24.18], [7.834, 5.439, 24.185], [9.951, 7.322, 20.058], [6.391, 8.943, 22.658], [8.944, 9.214, 20.175], [8.84, 4.134, 18.378], [2.584, 1.943, 24.191], [2.308, 5.484, 19.101], [10.5, 0.137, 19.971], [9.594, 9.843, 15.652], [2.585, 8.944, 24.19], [8.783, 7.126, 18.302], [3.729, 7.193, 23.768], [7.506, 0.193, 22.364], [4.976, 3.7, 22.18], [2.256, 0.193, 22.378], [3.733, 8.917, 19.864], [1.144, 1.943, 22.659], [6.155, 4.014, 18.381], [7.446, 5.526, 18.954], [2.01, 0.233, 19.191], [10.276, 8.939, 24.13], [8.98, 7.19, 23.757], [9.981, 3.856, 19.997], [7.833, 1.941, 24.179], [0.862, 0.0, 16.369], [4.931, 7.273, 19.967], [1.143, 8.942, 22.659], [2.134, 8.657, 18.635], [7.507, 3.693, 22.365], [6.1, 6.97, 18.394], [7.7, 8.06, 15.711], [0.978, 8.789, 20.527], [7.503, 7.191, 22.372], [3.729, 3.693, 23.767], [10.275, 5.44, 24.127], [8.979, 3.69, 23.755], [3.791, 5.456, 20.377], [3.725, 2.035, 20.021], [5.026, 5.444, 24.142], [1.535, 0.759, 14.612], [2.583, 5.444, 24.187], [4.964, 3.645, 19.943], [7.213, 10.149, 18.009], [0.896, 7.005, 18.588], [5.028, 8.946, 24.136], [6.389, 5.441, 22.663], [3.424, 3.886, 18.326], [10.223, 5.474, 16.434], [7.442, 3.388, 10.946], [9.745, 7.519, 13.085], [1.899, 8.393, 12.563], [3.644, 0.201, 20.625], [8.669, 8.853, 14.172], [5.114, 8.978, 16.521], [0.892, 5.451, 20.594], [6.335, 1.848, 20.497], [2.339, 9.233, 16.702], [7.889, 2.14, 17.041], [4.85, 5.351, 16.458]]}, "run_times": ["melt and quench of 2 cells with the learned potential PET-MAD, 64 runs (157 atoms): 2,213 to 6,063 s each on 4 vCPUs (AMD EPYC, Intel Xeon).", "r²SCAN relaxation, 122 runs (157 atoms): 121 to 1,077 s each on 16 vCPUs (AMD EPYC, Intel Xeon).", "HSE06 single point, 4 runs (157 atoms): 434 to 821 s each on 16 vCPUs (AMD EPYC, Intel Xeon)."]}